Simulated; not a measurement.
{"formula": "Pb5SnCl12", "space_group": "C2/m", "property": "Mössbauer parameters", "of": {"nucleus": "119Sn"}, "method": {"name": "r²SCAN+rVV10", "program": "dft", "known_error": "In our tests its isomer shifts missed 27 measured ones by 0.12 mm/s on average, and its splittings were typically a quarter off, and too large for tin(II)."}, "notes": ["The parameters are for atoms at rest. Velocities are for the γ ray of 23.87 keV. The splitting has the sign of eQVzz, for the excited level's tabulated quadrupole moment Q of −132 mb (Stone, IAEA, INDC(NDS)-0833, 2021).", "The isomer shift is against CaSnO₃ or SnO₂, from the density at the nucleus by a straight line that is fitted to the measured shifts of 27 sites. How well it ranks similar crystals hasn't been tested.", "Spin–orbit coupling is left out, which can move the gradients at and beside Pb and Sn. In our tests it moved some heavy elements' by next to nothing, and Bi's in Bi₂Se₃ by over half.", "The remaining notes are on the crystal's structure and ground state.", "Without spin–orbit coupling, the gap in r²SCAN+rVV10 of a halide of Tl or Pb is typically about 10% too narrow.", "With spin–orbit coupling a gap in r²SCAN+rVV10 is usually too narrow, so it needn't be nearer the real one than the gap without."], "structure": {"cell": {"a": 7.611, "b": 13.183, "c": 11.019, "beta": 103.31}, "sites": [["Pb", "2a", 0, 0, 0], ["Pb", "4g", 0, 0.3333, 0], ["Pb", "4h", 0, 0.1667, 0.5], ["Sn", "2d", 0, 0.5, 0.5], ["Cl", "4i", 0.2147, 0, 0.6306], ["Cl", "4i", 0.3777, 0, 0.1322], ["Cl", "8j", 0.208, 0.3356, 0.6307], ["Cl", "8j", 0.1221, 0.1665, 0.8658]], "relaxed_in": "r²SCAN+rVV10", "starting_structure": "a calculated one from the Alexandria database"}, "values": {"sites": {"Sn": {"isomer_shift_mm_per_s": 4.4, "quadrupole_splitting_mm_per_s": -0.44, "Vzz_1e21_V_per_m2": 5.3, "asymmetry": 0.01, "Vzz_axis": "at 61° to its shortest bond (to Cl)"}}}, "ground_state": {"method": "r²SCAN+rVV10", "program": "dft", "energy_above_hull_meV_per_atom": 91, "magnetic_order": "none"}, "notes_on_the_results": {"notes": ["By Löwdin's projections, Sn's valence shell holds 1.98 s and 1.27 p electrons, of which the p orbital along the axis of Vzz holds 0.38 electrons, and the two across it 0.45 each on average. These counts move charge from anions to cations, so they compare only between sites with like neighbours, and to about 0.03 electron. In our tests an imbalance of under 0.2 electron followed the gradient poorly. In a few test crystals an s electron was worth about +3.6 mm/s of shift, and a p electron −0.4."]}, "run_times": {"this_property": ["r²SCAN+rVV10 single point with electric field gradients (18 atoms, 81 k-points): 15 s on 16 vCPUs (Intel Xeon).", "r²SCAN+rVV10 single point (18 atoms, 81 k-points): 28 s on 16 vCPUs (Intel Xeon).", "Together these used 11 vCPU-minutes."]}}